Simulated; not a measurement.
{"material": "amorphous Sb₂₃Se₅₈Te₁₉", "family": "infrared chalcogenide glasses", "design": {"base": "Se", "second": "Te", "second_percent": 19, "third": "Sb", "third_percent": 23, "fourth": null, "fourth_percent": 0}, "nominal_atomic_percent": {"Sb": 23.0, "Se": 58.0, "Te": 19.0}, "method": "One cell of this glass. A learned potential (a NEP) made a melt of about 100 atoms at 1400 K. The DFT code then cooled it on r²SCAN+rVV10's own forces, from 1200 to 300 K at 14 K/ps under 0.3 GPa, at Γ, with large-core PAW datasets, a cutoff of 300 eV, a smearing of 0.15 eV, steps of 10 fs and a loose convergence of the electrons. It then relaxed the atoms and the volume at 0 K, with its usual datasets. One cell's values scatter about the glass's. The load was chosen to bring six trial glasses near their measured densities when a learned potential cooled them. So fast a quench leaves more disorder than a real glass has, and the composition may really crystallise or unmix. The DFT code calculated the cells in r²SCAN+rVV10 at Γ, without spin. A cell counts as relaxed if no force is over 0.15 eV/Å. A learned potential proposes how the ions follow a strain or a field, and directions in which it slides are pinned. That can leave one cell's modulus a fifth too high. The moduli are Voigt's averages, an upper bound. Neighbours are counted within 0.4 Å of the sum of their covalent radii but not across four-membered rings, and their means are over the atoms. The mean bond length averages each kind of bond's median. The formation energy is from the elements' crystals, in the same build and at the same cutoff but on their own k-meshes, with no correction. The electrons' responses are plain r²SCAN's. ε∞ and the Born charges are by perturbation theory, on a shifted 2×2×2 mesh. The spectrum is the DFT code's, of independent electrons on a 2×2×2 mesh, with the empty bands raised by HSE06's shift. Tauc's line is fitted where α is 100,000 to 400,000 per cm. The index is at 1550 nm, from that spectrum alone. The index leaves out the defects' absorption, below the Tauc gap or under 0.25 eV in r²SCAN. From that cut up to the foot of the range of Tauc's fit, or to 0.2 eV above the cut if that is higher, ε₂ is capped by a curve of Tauc's form, (1 − cut/E)², which is scaled to meet the spectrum there, so that ε₂ falls to zero with no step. That shape is a choice. The cut, and the share of ε₂ that the cap keeps, are the whole glass's. A nearly gapless cell's index can be a fifth from the others'. In plain r²SCAN this cell's gap is 1.05 eV at Γ, but 0.86 eV on the spectrum's mesh, so a gap at Γ overstates its band gap.", "check_against_measurements": "None of these values has been checked against measurements.", "atoms_in_the_cell": {"Sb": 22, "Se": 57, "Te": 19}, "density_g_per_cm3": 5.156, "youngs_modulus_gpa": null, "mean_coordination": 2.429, "mean_bond_length_angstrom": 2.625, "formation_energy_ev_per_atom": -0.048, "static_dielectric_constant": 24.336, "refractive_index": 3.461, "tauc_gap_ev": null, "bulk_modulus_gpa": null, "shear_modulus_gpa": null, "electronic_dielectric_constant": 11.623, "hse06_gap_between_levels_at_gamma_ev": 1.38, "failures": [], "structure_relaxed_by_dft": {"cubic_cell_side_angstrom": 14.57, "positions_angstrom": {"Sb": [[12.626, 10.233, 5.864], [1.852, 11.378, 13.586], [14.074, 7.286, 3.83], [11.524, 0.689, 7.086], [3.141, 0.874, 5.216], [5.493, 9.262, 8.205], [1.946, 9.615, 5.176], [8.213, 6.887, 11.326], [1.197, 7.756, 9.379], [13.715, 2.837, 0.995], [1.503, 3.955, 9.449], [7.518, 2.114, 9.053], [7.583, 6.575, 0.443], [13.218, 11.959, 10.981], [10.908, 9.275, 10.608], [2.355, 14.002, 1.824], [10.812, 6.33, 6.387], [9.39, 14.178, 11.257], [4.628, 5.756, 2.773], [13.138, 13.886, 4.123], [8.893, 10.994, 4.851], [7.913, 11.463, 14.253]], "Se": [[2.216, 7.953, 11.724], [4.679, 7.824, 6.155], [0.628, 13.063, 9.687], [8.746, 7.546, 7.564], [14.473, 7.991, 6.337], [12.315, 0.648, 1.508], [7.009, 14.441, 13.194], [6.379, 4.574, 6.244], [14.109, 5.799, 9.538], [9.554, 5.655, 4.197], [7.174, 11.558, 2.905], [12.178, 4.498, 2.248], [8.677, 5.138, 13.196], [13.452, 13.575, 6.737], [11.202, 12.808, 9.612], [5.361, 7.036, 13.669], [9.052, 1.856, 0.971], [10.719, 6.71, 10.504], [0.562, 3.004, 7.134], [13.185, 9.042, 13.548], [2.144, 7.547, 3.556], [3.243, 10.427, 8.766], [11.216, 11.607, 3.869], [13.358, 9.663, 9.659], [0.882, 0.798, 3.679], [8.059, 11.26, 11.602], [11.648, 1.408, 4.609], [2.422, 13.071, 6.19], [3.172, 5.963, 8.424], [1.864, 2.933, 13.269], [7.727, 14.081, 9.295], [14.456, 10.791, 4.068], [10.102, 12.739, 0.199], [4.572, 4.105, 4.815], [6.716, 4.438, 1.833], [5.746, 10.574, 11.464], [0.411, 5.952, 0.012], [2.011, 5.337, 12.894], [9.24, 9.21, 13.833], [12.892, 2.958, 7.916], [3.328, 2.441, 0.496], [13.267, 3.772, 11.819], [5.646, 0.586, 6.817], [4.041, 12.592, 14.325], [6.882, 5.379, 9.69], [6.28, 9.305, 2.625], [7.358, 0.075, 5.09], [11.979, 2.863, 13.577], [13.074, 6.713, 13.438], [14.548, 12.438, 0.534], [6.084, 11.345, 6.698], [2.005, 9.752, 1.094], [4.53, 0.09, 3.196], [11.166, 8.333, 4.692], [12.487, 9.664, 1.165], [9.013, 13.366, 6.074], [9.643, 3.36, 7.152]], "Te": [[4.511, 6.538, 10.615], [4.6, 14.522, 12.287], [1.314, 14.443, 11.736], [6.777, 7.907, 4.684], [8.388, 3.495, 4.993], [3.457, 1.603, 8.803], [9.642, 9.857, 8.077], [9.78, 2.416, 10.694], [13.62, 14.517, 13.852], [4.332, 12.821, 7.864], [10.25, 8.481, 1.469], [4.978, 9.664, 13.709], [5.14, 2.42, 10.821], [6.656, 2.064, 0.106], [2.402, 3.977, 2.338], [9.058, 14.13, 2.074], [13.587, 4.565, 4.4], [3.171, 11.309, 2.795], [13.901, 1.755, 10.368]]}}, "notes_on_the_results": {"why_null": "Values of tauc_gap_ev that aren't known to be sound are left out. Values of youngs_modulus_gpa, bulk_modulus_gpa and shear_modulus_gpa that aren't known to be sound are left out."}, "run_times": ["melt and quench on a learned NEP in LAMMPS, and an anneal on PET-MAD-S 1.6, of which only 4 hot melts are used here, 6 runs (98 to 102 atoms): 927 to 1,004 s each on 4 vCPUs (AMD EPYC).", "r²SCAN+rVV10 dynamics in the DFT code, for one of a quench's four stages, 16 runs (98 to 102 atoms): 187 to 276 s each on one H100.", "r²SCAN+rVV10 relaxation, 4 runs (98 to 102 atoms): 256 to 346 s each on 8 vCPUs (Intel Xeon).", "r²SCAN optical spectrum and HSE06 levels in the DFT code, 4 runs (98 to 102 atoms): 127 to 417 s each on 16 vCPUs (AMD EPYC, Intel Xeon).", "r²SCAN+rVV10 elastic constants in the DFT code, with the ions' moves proposed by the learned potential PET-MAD-S 1.6, 4 runs (98 to 102 atoms): 238 to 410 s each on 16 vCPUs (AMD EPYC, Intel Xeon).", "r²SCAN response to a field in the DFT code, 4 runs (98 to 102 atoms): 23 to 30 s each on one H100.", "r²SCAN+rVV10 force constants in the DFT code, along moves proposed by the learned potential PET-MAD-S 1.6, 4 runs (98 to 102 atoms): 159 to 229 s each on 16 vCPUs (AMD EPYC, Intel Xeon)."]}